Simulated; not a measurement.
{"formula": "Ti7VN8", "space_group": "Fm-3m", "property": "surface energy and work function", "of": {"face": "(1 1 1)", "terminations": ["half a plane of Ti, with 4 N at 1.22 Å beneath it as cut", "half a plane of Ti, with 4 N at 1.22 Å beneath it as cut"]}, "method": {"name": "r²SCAN on a slab", "program": "dft", "known_error": "In our r²SCAN tests on four faces of Fe and Ni, work functions were 0.25 to 1.0 eV too low, and Fe's mean surface energy matched measurement; other magnets' are untested."}, "notes": ["The slab was started in the crystal's magnetic order, and no other was tried at the face.", "The surface stress is rough: in our test on one face of a metal, it went from 0.8 to 1.9 N/m with the mesh and the thickness.", "The moments are sizes, for each element's outermost atoms, however deep those lie. Each is within a sphere whose radius is about 0.4 of its atom's shortest bond, so a change in that bond at the face changes the value by that alone.", "The cut leaves half of one plane on each side, and a face that ends in a whole plane can have very different values.", "The slab's two sides end in the same planes, but their atoms may lie differently, so its energy and stress are their means, and any pair of numbers has one for each.", "The slab is bare and stoichiometric. A learned potential (PET-OMat) chose its cut and starting positions, from which r²SCAN relaxed it, with its middle held. A reconstruction may have been missed, and no other thickness was tried.", "The remaining notes are on the crystal's structure and ground state.", "r²SCAN can give a metal moments that are too large, or that the real one lacks, and can choose the wrong order."], "structure": {"cell": {"a": 8.452}, "sites": [["Ti", "4a", 0, 0, 0], ["Ti", "24d", 0, 0.25, 0.25], ["V", "4b", 0.5, 0.5, 0.5], ["N", "8c", 0.25, 0.25, 0.25], ["N", "24e", 0.249, 0, 0]], "relaxed_in": "r²SCAN", "starting_structure": "an ordered model of a disordered alloy, made by putting other elements into a structure from the Materials Project or the Crystallography Open Database and relaxing it with the learned potential PET-OMat", "slab": {"atoms": 48, "thickness_A": 14.6, "surface_cell": {"a": 5.98, "b": 5.98, "gamma": 120.0}}}, "values": {"mean_surface_energy_J_per_m2": 3.11, "work_function_eV": [3.78, 3.79], "mean_tensile_surface_stress_averaged_over_directions_N_per_m": 0.1, "outer_atoms_move_out_from_slab_middle_A": [{"Ti": -0.3}, {"Ti": -0.27}], "moment_within_spheres_of_topmost_atoms_μB": [{"V": 1.19}, {"V": 1.28}], "their_moment_within_spheres_in_the_crystal_μB": [{"V": 1.44}, {"V": 1.44}]}, "ground_state": {"method": "r²SCAN", "program": "dft", "energy_above_hull_meV_per_atom": 5, "magnetic_order": "ferrimagnetic"}, "notes_on_the_results": {"notes": ["The cut breaks 55.0 Ti–Ti (2.99 Å), 38.8 Ti–N (2.10 to 2.11 Å) and 9.7 Ti–V (2.99 Å) bonds per nm², for the two new faces together."]}, "run_times": {"this_property": ["The learned potential PET-OMat, first guess at the structure, which DFT may not use (16 atoms): 10 s on 4 vCPUs (AMD EPYC).", "The learned potential PET-OMat, screening and relaxations of candidate slabs, 4 runs: from 27 s (at most 96 atoms, 1 face) to 61 s (at most 163 atoms, 1 face) on 16 vCPUs, summing to 3.0 min.", "r²SCAN relaxation in a fixed cell, 3 runs (spin-polarised, cell with vacuum): from 59 s (48 atoms, 49 k-points, 6 steps) to 3.3 min (64 atoms, 35 k-points, 8 steps) on 16 vCPUs (AMD EPYC), summing to 7.5 min.", "r²SCAN single point, 6 runs (spin-polarised): from 44 s to 3.4 min (both of those: 48 atoms, 100 k-points, cell with vacuum) on 16 vCPUs (AMD EPYC), summing to 10 min.", "Together these used 5.6 vCPU-hours.", "These runs were for 3 cuts of its faces together."]}}